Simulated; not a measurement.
{"formula": "Ag2B2SeS3", "space_group": "C2", "property": "electric field gradients and quadrupole couplings", "method": {"name": "r²SCAN", "program": "dft", "known_error": "In our tests on 74 crystals, 83 quadrupole couplings of various elements lay typically 10% from the measured ones, and within 25% four times in five, though small ones can be far off."}, "notes": ["The gradients are for atoms at rest. Vzz is the tensor's principal value of largest size. A coupling is the size of eQVzz/h, for the isotope's tabulated quadrupole moment Q (Stone, IAEA, INDC(NDS)-0833, 2021). A site's number counts its element's sites in the structure's order.", "The remaining notes are on the crystal's structure and ground state.", "r²SCAN puts Cu's and Ag's filled d levels too high, so such a compound's gap is typically 0.6 to 1.1 eV too narrow, and can close."], "caution": "Some of these results are doubtful; see the notes after them.", "values": {"sites": {"Ag": {"Vzz_1e21_V_per_m2": 10.3, "asymmetry": 0.23}, "B": {"Vzz_1e21_V_per_m2": 0.26, "asymmetry": 0.33, "Vzz_axis": "at 65° to its shortest bond (to S)", "isotope": "11B", "quadrupole_coupling_size_MHz": 0.252, "highest_NQR_line_MHz": 0.128}, "Se": {"Vzz_1e21_V_per_m2": -25.6, "asymmetry": 0.92}, "S1": {"Vzz_1e21_V_per_m2": 11.0, "asymmetry": 0.81, "isotope": "33S", "quadrupole_coupling_size_MHz": 18.4, "highest_NQR_line_MHz": 10.2}, "S2": {"Vzz_1e21_V_per_m2": -13.0, "asymmetry": 0.82, "isotope": "33S", "quadrupole_coupling_size_MHz": 21.7, "highest_NQR_line_MHz": 12.0}}}, "structure": {"cell": {"a": 10.075, "b": 5.472, "c": 5.699, "beta": 121.21}, "sites": [["Ag", "4c", 0.1391, 0, 0.8991], ["B", "4c", 0.1289, 0.463, 0.3893], ["Se", "2a", 0, 0.6348, 0], ["S", "2b", 0, 0.296, 0.5], ["S", "4c", 0.2593, 0.2235, 0.3529]], "relaxed_in": "r²SCAN", "starting_structure": "a guess, made by putting other elements into a known structure and scaling its cell"}, "ground_state": {"method": "r²SCAN", "program": "dft", "energy_above_hull_meV_per_atom": 83, "magnetic_order": "none"}, "notes_on_the_results": {"notes": ["By Löwdin's projections, B's p orbital along the axis of Vzz holds 0.77 electrons, and the two across it 0.77 each on average. These counts move charge from anions to cations, so they compare only between sites with like neighbours, and to about 0.03 electron. In our tests an imbalance of under 0.2 electron followed the gradient poorly.", "Where the asymmetry is near 1, Vzz's sign and axis say little."]}, "run_times": {"this_property": ["r²SCAN single point with electric field gradients (8 atoms, 300 k-points): 17 s on 4 vCPUs (AMD EPYC).", "r²SCAN single point (8 atoms, 300 k-points): 21 s on 4 vCPUs (AMD EPYC).", "Together these used 2.5 vCPU-minutes."]}}